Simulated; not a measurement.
{"property": "charge levels of a point defect", "host": "monoclinic ZrO₂", "formula": "ZrO2", "space_group": "P2_1/c", "defect": "Sr on a site of Zr", "symbol": "Sr_Zr", "method": "The defects' values and the gaps are calculated by DFT, and not measured. The main ones are the hybrid HSE06's, with PBE0's and r²SCAN's beside them where those were obtained. The program is the DFT code, a plane-wave PAW code, at 420 eV, with one mean-value k-point in each supercell. In every functional the cell is held at r²SCAN's lattice, and the host's sites and the distances between them are r²SCAN's. At each charge r²SCAN relaxed many starts in the small cell (sites, bonds made or broken, spins and random moves), and the best of those in the main cell. HSE06 then relaxed the best few at the charges that might be stable, with further starts where a carrier might settle on one atom. PBE0, whose gap is wider, relaxed HSE06's lowest states again. Charged cells have Kumagai and Oba's correction (Phys. Rev. B 89, 195205), by our own code, with the static permittivity. Band edges are the perfect crystal's in the same functional, a hybrid's from a coarse mesh plus r²SCAN's change to a fine one, and they aren't shifted to the measured gap. As a check of the size, r²SCAN's lowest structures were relaxed again in the large cell. There is no spin–orbit coupling, dispersion term or vibrational energy. Each run's spin is collinear and fixed. Open shells with no net spin were tried only on dangling bonds in a covalent crystal, or where some moments had turned over by themselves. Holes on separate anions were mostly tried only with parallel spins, so their net spin is undecided.", "known_error": "Against 60 measured levels of pairs, most of them in Si and none a deep one in an oxide, this method's HSE06 missed by 0.09 eV on average and by at most 0.42, so close levels or spins may be in the wrong order, and 14 of the 60 came out metastable or at or beyond a band's edge. Against 18 measured binding energies HSE06 missed by 0.21 eV on average and by at most 0.74, nearly always binding too strongly. Other functionals' values weren't checked against measurements. Levels in wide-gap oxides and nitrides are probably less sure, since they move with the share of exact exchange. The large cell moved about 95% of r²SCAN's levels and bindings by 0.09 eV or less, though it tends to move a layered host's further. Searching 61 defects again, with three times the random moves, found a lower state in HSE06 for 5 of them, by 0.2 to 0.5 eV, and at 7 of 183 stable charges.", "definitions": "Each charge has the lowest sites, shape and spin that were found for it, so a level may join states on unlike sites. Levels are thermodynamic. Stable charges, structures and unlabelled values are HSE06's. A level at or just beyond an edge is of a localised state, and may lie inside the real gap, above all where HSE06's is too narrow. Another functional's values are for the same charges, from its own valence band, and may lie outside its own gap. They're left out where no such state was obtained in it, or its lowest isn't counted. A state isn't counted if a carrier has over 30% of its weight spread on the far half of the atoms, so shallow, hydrogen-like levels are missing, and such a donor or acceptor shows as charged across the gap. Nor is one in which the host breaks down at an extreme charge, by joining its anions with more holes than the parts bring or by further atoms leaving their sites, though most that have a milder charge's shape do count, as do most pairs with v_O at +2. Such states weren't searched in full. A state's energy is its cell's less the perfect cell's, with its electrons exchanged at the valence band's top and no reservoir for its atoms. Its nearest atoms are in Å from its middle. An atom's moment is the spin in its share of the cell, which can be a neighbour's dangling bond's. A small v is a vacancy.", "notes_with_values_in_HSE06_unless_they_name_another_method": ["Some of these results are doubtful; see the notes after them."], "band_gap_eV": {"HSE06": 5.21, "PBE0": 5.97, "r2SCAN": 4.16}, "stable_charges_in_HSE06": [2, 0, -2], "charge_transition_levels": [{"transition": "(+2/0)", "above_valence_band_eV": {"HSE06": 0.35, "PBE0": 0.72}, "below_conduction_band_in_HSE06_eV": 4.86}, {"transition": "(0/-2)", "above_valence_band_eV": {"HSE06": 1.28, "PBE0": 1.67, "r2SCAN": 0.52, "r2SCAN_in_the_large_cell": 0.53}, "below_conduction_band_in_HSE06_eV": 3.93}], "levels_of_metastable_charges_between": [{"transition": "(+2/+1)", "above_valence_band_eV": {"HSE06": 0.53, "PBE0": 0.91}, "below_conduction_band_in_HSE06_eV": 4.68}, {"transition": "(+1/0)", "above_valence_band_eV": {"HSE06": 0.17, "PBE0": 0.54, "r2SCAN": -0.39, "r2SCAN_in_the_large_cell": -0.35}, "below_conduction_band_in_HSE06_eV": 5.03}, {"transition": "(0/-1)", "above_valence_band_eV": {"HSE06": 1.52, "PBE0": 1.9, "r2SCAN": 0.61, "r2SCAN_in_the_large_cell": 0.63}, "below_conduction_band_in_HSE06_eV": 3.69}, {"transition": "(-1/-2)", "above_valence_band_eV": {"HSE06": 1.05, "PBE0": 1.43, "r2SCAN": 0.42, "r2SCAN_in_the_large_cell": 0.43}, "below_conduction_band_in_HSE06_eV": 4.16}], "states": [{"method": "HSE06", "charge": 2, "stable_for_fermi_levels_eV": [0.0, 0.35], "net_spin_μB": 2, "structure": "One Sr lies on a 7-fold site of Zr, with 7 O at 2.33 to 2.55 Å. Of the host's other atoms, these have drawn together: O–O from 2.58 to 1.47 Å. Of the host's other atoms, these have drawn apart: O–Zr from 2.05 to 2.74 Å. Its largest moments, in μB, are 0.74 on O, 0.56 on O, 0.41 on O and 0.21 on O.", "energy_eV": {"HSE06": 646.111}, "of_which_Kumagai_Oba_correction_eV": 0.211, "nearest_atoms": ["Sr 0.00 0.00 0.00", "O 0.95 1.56 1.44", "O -2.09 1.02 -0.51", "O 1.38 -1.16 1.65", "O -0.83 -1.00 -2.09", "O 1.33 1.57 -1.37", "O 1.74 -1.27 -1.22", "O -1.24 -2.01 0.96", "O -3.96 1.45 -1.38", "O -1.15 -3.24 -2.98"], "next_state_found": {"method": "HSE06", "higher_by_eV": {"HSE06": 0.42}, "net_spin_μB": 2, "structure": "One Sr lies on a 7-fold site of Zr, with 7 O at 2.27 to 2.55 Å. Of the host's other atoms, these have drawn together: O–O from 2.58 to 1.47 Å. Of the host's other atoms, these have drawn apart: O–Zr from 2.05 to 2.74 Å. Its largest moments, in μB, are 0.80 on O and 0.80 on O."}}, {"method": "HSE06", "charge": 1, "stable_for_fermi_levels_eV": null, "net_spin_μB": 1, "structure": "One Sr lies on a 7-fold site of Zr, with 7 O at 2.27 to 2.55 Å. Of the host's other atoms, these have drawn together: O–O from 2.58 to 1.47 Å. Of the host's other atoms, these have drawn apart: O–Zr from 2.05 to 2.73 Å. Its largest moments, in μB, are 0.79 on O.", "energy_eV": {"HSE06": 646.637}, "of_which_Kumagai_Oba_correction_eV": 0.063}, {"method": "HSE06", "charge": 0, "stable_for_fermi_levels_eV": [0.35, 1.28], "net_spin_μB": 0, "structure": "One Sr lies on a 7-fold site of Zr, with 7 O at 2.28 to 2.47 Å. One O lies between the sites, with 1 O at 1.44 Å, 2 Zr at 2.31 to 2.40 Å and 1 Sr at 2.43 Å. A 3-fold site of O is empty, 2.13 Å from the Sr and 1.54 Å from the O. Those two atoms are 2.43 Å apart.", "energy_eV": {"HSE06": 646.81}, "of_which_Kumagai_Oba_correction_eV": 0, "nearest_atoms": ["Sr 0.74 1.22 0.08", "O -0.33 -0.78 -0.79", "O -0.28 0.18 -1.86", "Zr -2.22 -1.58 0.29", "O -1.27 2.21 -0.36", "O 1.60 2.74 1.58", "O -1.31 -2.06 2.15", "Zr 0.44 -1.18 2.78", "Zr 1.21 -1.18 -2.58", "O 2.01 2.75 -1.29", "O 1.86 -0.09 1.77", "O 2.43 -0.14 -1.10", "O -1.02 -3.15 -0.26", "O -0.48 -2.31 -2.99", "O -2.91 -0.04 -1.01", "O -0.80 0.42 3.25", "O 1.88 -2.68 -1.21", "O 1.41 -2.66 1.42", "O -3.20 0.03 1.60"], "next_state_found": {"method": "HSE06", "higher_by_eV": {"HSE06": 0.05}, "net_spin_μB": 0, "structure": "One Sr lies on a 7-fold site of Zr, with 7 O at 2.28 to 2.95 Å. Of the host's other atoms, these have drawn together: O–O from 2.80 to 1.45 Å."}}, {"method": "HSE06", "charge": -1, "stable_for_fermi_levels_eV": null, "net_spin_μB": 1, "structure": "One Sr lies on a 7-fold site of Zr, with 7 O at 2.29 to 2.49 Å. Its largest moments, in μB, are 0.56 on O and 0.41 on O.", "energy_eV": {"HSE06": 648.327}, "of_which_Kumagai_Oba_correction_eV": 0.1}, {"method": "HSE06", "charge": -2, "stable_for_fermi_levels_eV": [1.28, 5.21], "net_spin_μB": 0, "structure": "One Sr lies on a 7-fold site of Zr, with 7 O at 2.28 to 2.47 Å.", "energy_eV": {"HSE06": 649.373}, "of_which_Kumagai_Oba_correction_eV": 0.348, "nearest_atoms": ["Sr 0.00 0.00 0.00", "O -1.95 1.11 -0.43", "O -1.22 -1.80 0.76", "O 0.82 1.57 1.54", "O -0.82 -0.79 -2.14", "O 1.72 -1.30 -1.14", "O 1.27 1.63 -1.32", "O 1.24 -1.22 1.75"]}], "search": {"charges_tried": [-4, -3, -2, -1, 0, 1, 2], "r2SCAN_relaxations_in_the_small_cell": 421, "r2SCAN_relaxations_in_the_main_cell": 35, "HSE06_relaxations": 35}, "host_crystal": {"lattice": "relaxed in r²SCAN", "primitive_cell_Å": ["5.1540 0.0000 -0.0098", "0.0000 5.2256 0.0000", "-0.8618 0.0000 5.2606"], "atoms_Å": ["Zr 0.9036 0.2201 1.5249", "Zr 3.3885 5.0055 3.7259", "Zr 3.8195 2.8328 1.0956", "Zr 0.4727 2.3927 4.1552", "O -0.1904 3.8812 2.7459", "O 4.4826 1.3444 2.5049", "O 4.0516 1.2684 5.1352", "O 0.2405 3.9572 0.1156", "O 1.6574 0.8734 3.4432", "O 2.6348 4.3522 1.8076", "O 2.2039 3.4861 4.4379", "O 2.0883 1.7394 0.8129"], "static_permittivity_in_r2SCAN_xx_yy_zz": [22.5, 21.0, 16.8], "supercells": {"small": {"atoms": 72, "nearest_image_Å": 9.6}, "main": {"atoms": 144, "nearest_image_Å": 12.5, "matrix": [[-1, -2, -1], [1, -2, 1], [-2, 1, 1]], "k_point": [0.23, -0.23, 0.208]}, "large": {"atoms": 288, "nearest_image_Å": 16}}}, "notes_on_the_results": {"notes_with_values_in_HSE06_unless_they_name_another_method": ["Sr_Zr(+2) has more bonds between the host's anions than at -2, so its further holes may be held by the rearranged host as much as by the defect.", "Sr_Zr(0) has more of the host's atoms off their sites than at -2, so its further carriers may be held by the rearranged host as much as by the defect.", "Sr_Zr(+1) has a state in which atoms of the host have joined or left their sites to take the further holes, which isn't counted. It would lie under the less positive charges for a Fermi level below 0.81 eV.", "Sr_Zr(+2) has a state in which atoms of the host have joined or left their sites to take the further holes, which isn't counted. It would lie under the less positive charges for a Fermi level below 0.77 eV. The state that is given lies 0.84 eV above it.", "In HSE06 the host traps a hole by itself, 0.17 eV from the band's edge, so a further one that a defect holds no more than 0.05 eV deeper isn't counted."]}, "run_times": ["search of many r²SCAN relaxations, four at a time, in the small cell, 7 runs (72 atoms): 375 to 1,941 s each on 16 vCPUs (AMD EPYC).", "r²SCAN relaxation, in the main cell, 36 runs: 39 to 413 s each on 8 vCPUs (AMD EPYC).", "HSE06 band edges, in the primitive cell (12 atoms): 15 s on 32 vCPUs (AMD EPYC).", "r²SCAN band edges, in the primitive cell, 2 runs (12 atoms): 4 to 33 s each on 32 vCPUs (AMD EPYC).", "HSE06 relaxation, in the main cell, 36 runs: 6 to 38 s each on one H100.", "r²SCAN relaxation, in the large cell, 6 runs: 4 to 12 s each on one H100.", "PBE0 relaxation, in the main cell, 6 runs: 5 to 13 s each on one H100.", "PBE0 band edges, in the primitive cell (12 atoms): 13 s on 32 vCPUs (AMD EPYC)."]}